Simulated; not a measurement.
{"film": "amorphous Ga–Zn oxide (Ga:Zn = 1:5)", "defect": "one added F", "series": "Added F atoms in amorphous Ga–Zn oxide (Ga:Zn = 1:5), from site to site", "method": "Plane-wave PAW DFT in our DFT code, at the one k-point (¼, ¼, ¼) and at the film's own fixed lattice. r²SCAN found the structures, with the middle of a smooth cutoff at 330 eV in the searches and then at 540 eV. HSE06, DD-PBE0 and HISS are single points at those structures, at 510 eV. DD-PBE0 has 1/ε∞ = 0.288 of exact exchange, by the film's calculated ε∞, and HISS is a double range-separated hybrid. An even number of electrons was relaxed without spin, and then tested for a lower magnetic state in r²SCAN, but not in the hybrids. \"HSE06, relaxed\" is no single point, but has each structure converged again in HSE06. At each charge DFT relaxed starting structures about the site. Where a first round of those gave a form of the wanted sort, with an even number of electrons, a learned potential proposed more. The lowest form of that sort was taken, which needn't be the lowest in the cell. Where hops were searched, it then settled, step by step, into any lower minimum that it reaches with its charge kept, either over less than 0.2 eV or, if that minimum is no hop away, by a way no higher than its lowest hop. The film wasn't annealed about it. Only the ion F⁻ was searched, between the film's atoms or in the place of an O that it pushes out. The first starts lay within about 3.5 Å of the chosen O, and were followed wherever they relaxed to. A formation energy has the Fermi level at the same method's conduction edge, counts F from ½F₂ at rest, and has Kumagai and Oba's correction for a charge's images. The edges are from a 2×2×2 mesh through Γ. Electrons that spread over more than a quarter of the atoms are the band's, and give no value. Atoms' charges and spins, lengths and harmonic wavenumbers are r²SCAN's, the last with all but the defect's own atoms held. A free energy adds the ideal gases, those atoms' modes and an O₂'s spin states, less the chosen O's three modes for each O of the film that those atoms include or replace, and no other change in the film's vibrations or edges. To see whether the glass itself had relaxed, each of r²SCAN's forms was undone and relaxed, which can miss a gain. A form one hop away wasn't, and may include one. It's the end of a hop that was recorded, and others may end lower. In, Ga and Zn count as bonded to O, F or N within 2.65, 2.35 and 2.5 Å, and to Cl within 0.35 more. Two anions are bonded within 2.1 Å, or 2.3 with Cl. A metal's count of O leaves out an added O₂. Its bond to O is broken or made if it passes that length by 0.15 Å on both sides. Coordinates are in Å from the middle of the defect's anions, or from the O that has most of a lone hole, as are a form's distances to the chosen site and to other forms. The film's change leaves out any atom that is added or taken out, with its bonds.", "film's_making": "The film is modelled by 7 cubic, periodic and stoichiometric cells of 150 atoms, with no surface and no hydrogen of their own. A learned potential cooled each from a melt, at 30 K/ps from 1,900 to 700 K, at no pressure. Most compositions were cooled more slowly, but those like this one then tend to crystallise. 1 more of this film's cells was dropped for beginning to crystallise. r²SCAN relaxed the cells to zero pressure, though a cube keeps a shear stress of about 1 GPa, and aged them: it put a vacancy (neutral, and +2) or a proton at each O, or a hydride beside each metal atom, relaxed, undid that and relaxed again, and kept any form that was over 0.04 eV lower with no O–O or metal–metal bond. A wider search can still find lower ones. A sputtered or ALD film isn't made so, and its structure may differ.", "known_errors": "At 30 sites of ten such defects in three compositions, r²SCAN's search was repeated with up to twice the starts and other random shakes. Of their 55 forms, 51 kept their energy within 0.05 eV. The other four differed by 0.3 to 0.5 eV (20 to 35% of r²SCAN's mean gap), two each way, so a search can miss a lower form. In cells four times as large, relaxed again in r²SCAN at the lower cutoff and with no new search, 55 formation energies moved by 0.13 eV, and 39 levels by 0.12 (root mean squares; both about 9% of that gap). Those of charged added O, of two holes and of two trapped electrons moved by up to 0.5. At the same structures, 16 r²SCAN levels differed in VASP by 0.04 eV, and 47 formation energies by 0.08 (root mean squares; 3 and 6% of that gap).", "lab_check": "No energy or level of this defect in an amorphous film was compared with a measurement, so those and their trends with composition are unchecked. In crystals, the enthalpies of making ZnF₂ and GaF₃ from their metals' oxides and F₂, with O₂ given off, were compared with measured ones, at 298 K and with r²SCAN's harmonic modes. HSE06's were 2.5% off (0.05 eV for each F; a root mean square), within our bar of 0.2 eV, r²SCAN's and DD-PBE0's 3%, and HISS's 6%. HSE06's gap of amorphous InGaZnO₄ is 21% under measured ones, and DD-PBE0's and HISS's are 8 to 9% over.", "cell": {"atoms": "Ga12 Zn60 O78", "side_Å": 12.46, "film's_density_g/cm³": 5.27}, "site": "cell 4, site 130, an O that was chosen at random, apart from its cell's others", "cell's_gap_eV": {"r²SCAN": 1.33, "HSE06": 2.53, "DD-PBE0": 3.6, "HISS": 3.41, "HSE06, relaxed": 2.57}, "calculated_static_permittivity_in_the_correction": 11.1, "charges": [{"charge": "−1", "starting_structures": "45", "it_is": "a fluoride ion", "its_anions": [{"atom": "F", "its_metals_(and_how_many_O_each_has)": "Zn at 1.95 Å (3 O), Zn at 2.08 Å (4 O)", "Bader_charge_e": -0.8}], "from_the_chosen_site_Å": 3.24, "film's_change": {"furthest_move": "Zn by 0.80 Å", "move_over_0.5_Å": "3 Zn", "bonds_broken": "1 Zn–O", "bonds_made": "1 Ga–O and 1 Zn–O"}, "atoms_within_3.5_Å_xyz": "F 0.00 0.00 0.00; Zn 1.94 -0.13 0.14; Zn -2.05 0.25 0.20; O -1.70 2.15 -0.40; O 2.00 -2.03 -0.32; O -2.69 -0.94 -1.23; O 0.37 2.39 1.98; Ga -0.29 3.10 0.44; O -2.37 -0.33 2.06; Zn 1.32 -1.92 -2.14; O 2.54 0.08 2.02; O 3.07 1.15 -0.77; O 0.66 -2.53 2.18; O -0.20 -1.25 -3.16; Zn -1.94 -0.17 -2.80", "its_own_atoms'_wavenumbers_cm⁻¹": [409, 151, 109], "formation_energy_eV": {"r²SCAN": -3.8, "HSE06": -3.87, "DD-PBE0": -4.35, "HISS": -4.4, "HSE06, relaxed": -3.87}, "of_which_the_images'_correction_in_r²SCAN_eV": 0.13, "to_add_for_a_free_energy_eV": {"against": "1 bar of F₂", "100 °C": 0.29}}], "note_on_the_runs": "A run of rough relaxations has up to four, with the time of all and the steps of the longest.", "run_times": ["rough r²SCAN relaxations of a search, in our DFT code, 13 runs (150 to 151 atoms): 78 to 978 s each on 4 vCPUs (AMD EPYC, Intel Xeon).", "relaxations with a learned potential, and not DFT (151 atoms): 6 s on one shared H100.", "r²SCAN relaxation and single point, in our DFT code, 2 runs (150 to 151 atoms): 189 to 204 s each on 8 vCPUs (AMD EPYC).", "single points in HSE06, DD-PBE0, HISS, with the search for lower states, in our DFT code (151 atoms): 47 s on one H100.", "HSE06 relaxation and single point, in our DFT code (151 atoms): 26 s on one H100.", "r²SCAN force constants by finite differences, in our DFT code, 2 runs (150 to 151 atoms): 267 to 325 s each on 8 vCPUs (Intel Xeon).", "the molecule F₂ in each method, with its modes, in our DFT code (2 atoms): 238 s on 8 vCPUs (AMD EPYC 9755).", "rough r²SCAN relaxations of a search, in our DFT code (150 atoms): 7 s on one H200.", "r²SCAN relaxation and single point, in our DFT code (150 atoms): 11 s on one H200.", "single points in HSE06, DD-PBE0, HISS, with the search for lower states, in our DFT code (150 atoms): 37 s on one H200.", "HSE06 relaxation and single point, in our DFT code (150 atoms): 18 s on one H200.", "single points in r²SCAN, HSE06, DD-PBE0, HISS, with the search for lower states, in our DFT code (150 atoms): 104 s on one H200.", "single points in HSE06, with the search for lower states, in our DFT code (150 atoms): 29 s on one H200."]}